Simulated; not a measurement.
{"material": "amorphous Si₈₈B₁₂ oxide", "nominal_atomic_percent": {"B": 4.08, "O": 65.99, "Si": 29.93}, "how_its_cells_were_made": "The learned potential PET-MAD-S 1.6 cooled 6 melts of about 100 atoms (starting temperature 4300 to 4500 K) at 120 K/ps, with its pressure corrected to DFT's, to 45% of their starting temperature, and then to 300 K in a few ps. VASP, in r²SCAN+rVV10 without spin, then relaxed each glass's atoms and volume at 0 K. Springs kept the hot anions from pairing. So fast a quench leaves more disorder than a real glass has, and the composition may really crystallise or unmix.", "cell": "Number 4 of 6. One cell's values scatter about the glass's.", "atoms_in_the_cell": {"B": 4, "O": 66, "Si": 30}, "structure": {"method": "A learned potential's quench, last relaxed in r²SCAN+rVV10 by our DFT code.", "cubic_cell_side_angstrom": 11.48, "positions_angstrom": {"B": [[5.44, 0.1, 3.12], [10.59, 6.61, 4.9], [2.15, 9.65, 2.74], [1.49, 8.02, 1.12]], "O": [[2.11, 2.2, 10.1], [1.52, 8.47, 2.41], [7.72, 7.45, 7.11], [2.17, 6.65, 10.02], [2.9, 11.27, 7.4], [7.8, 5.82, 2.32], [10.72, 9.71, 4.0], [4.2, 8.09, 1.67], [6.55, 3.98, 0.85], [4.67, 5.53, 1.68], [11.2, 5.86, 10.07], [1.62, 4.28, 6.37], [0.67, 0.6, 8.44], [3.46, 4.49, 9.47], [8.88, 8.27, 2.71], [8.54, 1.27, 9.3], [0.9, 6.81, 0.84], [3.24, 2.86, 4.71], [5.34, 7.49, 5.99], [0.53, 10.86, 6.08], [11.11, 2.41, 1.85], [6.64, 8.28, 9.96], [4.6, 6.58, 10.82], [10.98, 1.64, 10.44], [9.16, 4.0, 1.15], [0.66, 3.11, 4.23], [10.56, 9.67, 1.32], [8.92, 1.53, 0.5], [2.05, 8.78, 0.13], [7.39, 7.16, 4.51], [3.27, 8.8, 6.83], [3.02, 10.31, 1.92], [6.58, 0.74, 3.5], [9.53, 10.85, 10.66], [10.16, 7.81, 8.41], [1.35, 11.24, 10.82], [7.94, 5.93, 11.12], [0.86, 6.37, 7.7], [8.88, 8.35, 11.28], [7.04, 9.57, 5.69], [0.39, 6.22, 5.06], [1.87, 10.17, 3.97], [4.92, 9.9, 11.37], [2.88, 6.45, 5.91], [4.17, 6.72, 8.22], [6.81, 10.89, 9.76], [5.53, 10.41, 2.39], [0.16, 0.62, 3.68], [6.48, 7.54, 0.9], [9.79, 5.61, 7.66], [4.26, 0.66, 3.48], [8.65, 10.53, 7.66], [9.85, 6.14, 3.86], [8.81, 2.02, 3.07], [2.12, 9.42, 9.08], [1.56, 1.74, 6.3], [9.97, 7.48, 5.77], [2.2, 1.96, 2.48], [8.51, 0.26, 5.15], [4.72, 9.74, 8.76], [1.61, 4.45, 11.35], [6.79, 0.43, 7.24], [11.33, 9.05, 10.39], [4.01, 3.33, 0.19], [4.73, 3.06, 2.6], [8.73, 10.88, 2.69]], "Si": [[4.97, 6.91, 0.9], [6.87, 7.95, 5.81], [3.28, 9.84, 8.04], [0.66, 2.02, 3.03], [0.43, 10.7, 4.47], [3.63, 6.11, 9.61], [7.7, 0.07, 8.59], [4.43, 9.69, 1.42], [3.61, 2.13, 3.31], [8.47, 6.85, 3.35], [1.35, 9.65, 10.46], [1.07, 5.94, 10.97], [1.78, 3.03, 5.4], [9.73, 9.62, 2.71], [10.04, 9.46, 11.27], [3.94, 7.34, 6.74], [7.52, 7.52, 11.12], [5.77, 9.67, 9.99], [7.75, 10.9, 6.32], [4.99, 3.97, 1.31], [9.5, 2.5, 1.67], [9.5, 0.98, 10.59], [8.18, 0.61, 3.6], [7.87, 4.94, 0.96], [9.28, 7.14, 7.2], [10.96, 6.36, 8.56], [2.79, 3.57, 10.64], [1.42, 5.87, 6.26], [0.94, 1.08, 9.96], [1.42, 0.35, 7.04]]}}, "density": {"method": "The volume that VASP's r²SCAN+rVV10 gave after the learned potential's quench.", "known_error": "It was 4% from the measured density (root mean square) in 45 oxide glasses and dense films.", "g_per_cm3": 2.13}, "thermal_conductivity": {"method": "Calculated by the harmonic theory of Allen and Feldman, in r²SCAN+rVV10 without spin, by our plane-wave PAW DFT code. That relaxed the cell's atoms again at its volume, to 0.003 eV/Å, and found its force constants by perturbation theory, at 500 eV and Γ. They were interpolated to 4×4×4 wavevectors, with the long-ranged forces of the Born charges. A mode's diffusivity sums its couplings to the others by the heat flux, and we gave that sum's delta function a Gaussian's standard deviation of 1.6 meV, which is four spacings of the lower half of the modes. The modes have Bose–Einstein statistics, and the structure is frozen at every temperature. Anharmonicity, the long free paths of sound waves, any electrons' heat and a film's interfaces are left out.", "known_error": "It usually reads low, and it failed its check on films. For about 55 bulk oxide glasses at room temperature, it gave a median 0.8 of the measured value, and 0.65 to 1.1 for eight in ten. About a quarter of those were measured as diffusivities, which we multiplied by our own heat capacities. For 19 oxide and nitride films the median was 0.8 too, but that range was 0.5 to 1.6, and it predicted the changes between one laboratory's films no better than assuming none. In–Zn and In–Ga–Zn oxides read 0.45 to 0.75, and no oxide of Hf or Zr could be checked. Other temperatures are nearly unchecked, and the cold values can be much lower still, as Si₃N₄'s was at 100 K.", "at_300_k_w_per_m_k": 0.842, "along_x_y_and_z_at_300_k_w_per_m_k": [0.901, 0.808, 0.816], "by_temperature_w_per_m_k": {"100 K": 0.407, "150 K": 0.573, "200 K": 0.691, "250 K": 0.777, "300 K": 0.842, "400 K": 0.932, "500 K": 0.989, "600 K": 1.03}}, "dielectric_response": {"method": "Perturbation theory in r²SCAN+rVV10 by our DFT code, on a shifted 2×2×2 mesh, with the ions' part from the harmonic modes at Γ. One soft mode can dominate that part in a cell.", "known_error": "These weren't themselves checked against measurements. In 356 oxide cells both constants were a median 2% above those of a method in VASP, whose static constant erred by about 25% against measured oxides. That one was 1.6 to 1.8 times too high for five of nine films with much La or Zr, and only 0.4 to 0.6 of the four highest measured constants, those of Nb₂O₅, SrTa₂O₆, LaLuO₃ and a bismuth borate.", "electronic_dielectric_constant": 2.1, "static_dielectric_constant": 3.57, "mean_born_charges_e": {"B": 2.16, "O": -1.57, "Si": 3.16}}, "run_times": ["r²SCAN+rVV10 relaxation, perturbation theory with a field and Allen–Feldman sums in our DFT code (100 atoms): 419 s on 16 vCPUs (AMD EPYC)."]}